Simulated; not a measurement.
{"formula": "KCaI3", "space_group": "Cmcm", "property": "relaxed structure and formation energy", "method": {"name": "r²SCAN+rVV10", "program": "our DFT code"}, "notes": ["A learned potential took the relaxation's first steps, and DFT finished it. No distortion of lower symmetry was looked for, except any that an order of spins or orbitals brings, so the crystal may be unstable against one.", "The values with spin–orbit coupling rest on a further run, with no atom moved. All the others leave it out. In our tests on six compounds, our DFT code and VASP differed by 0.01 eV per atom on average in the coupling's effect on the formation energy.", "The hull is built from a list of measured and predicted phases of these elements, in the same method. Most of those were relaxed by a learned potential and then loosely by DFT, which in a few left the potential's cell as it was.", "A label such as I1 counts that element's sites, in the structure's order.", "The formation energy is relative to bcc K, fcc Ca and solid I₂.", "Our list of phases has no other structure of this formula, so none was compared.", "The relaxed crystal is itself among the listed phases, one from the Materials Project.", "The gap of a halide in r²SCAN+rVV10 is typically 25 to 35% too narrow, by our tests.", "With spin–orbit coupling a gap in r²SCAN+rVV10 is usually too narrow, so it needn't be nearer the real one than the gap without."], "structure": {"cell": {"a": 4.537, "b": 14.973, "c": 11.579}, "sites": [["K", "4c", 0, 0.2508, 0.25], ["Ca", "4a", 0, 0, 0], ["I", "4c", 0, 0.9272, 0.25], ["I", "8f", 0, 0.362, 0.5574]], "relaxed_in": "r²SCAN+rVV10", "before_relaxation": {"source": "a calculated one from the Materials Project", "space_group": "Cmcm", "cell": {"a": 4.598, "b": 15.193, "c": 11.691}, "sites": [["K", "4c", 0, 0.2495, 0.25], ["Ca", "4a", 0, 0, 0], ["I", "4c", 0, 0.9252, 0.25], ["I", "8f", 0, 0.3641, 0.557]]}}, "values": {"formation_energy_eV_per_atom": -1.798, "energy_above_hull_meV_per_atom": 0, "cohesive_energy_eV_per_atom": 3.3, "band_gap_eV": 3.96, "gap_is_direct": false, "least_direct_gap_eV": 4.1, "density_g_per_cm3": 3.88, "volume_Å3_per_atom": 39.33, "magnetic_order": "none", "formation_energy_with_spin_orbit_eV_per_atom": -1.781, "band_gap_with_spin_orbit_eV": 3.68, "least_direct_gap_with_spin_orbit_eV": 3.81, "dimensions_of_bonding": 3, "is_polar": false, "nearest_neighbours_Å": {"Ca–I": 3.09, "K–I": 3.48}, "neighbours": {"K": "8 I (2 at 3.48, 4 at 3.60 and 2 at 3.93 Å)", "Ca": "6 I (2 at 3.09 and 4 at 3.14 Å) [CaI₆ octahedron]", "I1": "2 Ca at 3.09 Å (139° apart) and 2 K at 3.48 Å", "I2": "2 Ca at 3.14 Å (93° apart) and 3 K (2 at 3.60 and 1 at 3.93 Å)"}, "lowest_mixture_of_other_formulas": [{"formula": "K2CaI4", "space_group": "Pbam", "share_of_atoms": 0.7, "formation_energy_eV_per_atom": -1.761, "structure_is_from": "Alexandria"}, {"formula": "CaI2", "space_group": "P-3m1", "share_of_atoms": 0.3, "formation_energy_eV_per_atom": -1.849, "structure_is_from": "the Materials Project"}], "energy_above_that_mixture_meV_per_atom": -11}, "measured": ["Measured: density 3.81 g/cm³."], "notes_on_the_results": {"notes": ["Through its 6 I, Ca shares edges with 2 Ca, and corners with 2 Ca (Ca–I–Ca 139°). That count leaves out K.", "No moments survive from a start with parallel spins.", "The band gap is indirect, from Γ to the zone-boundary point k = (0, 1, 0). The least direct gap lies at the zone-boundary point k = (0, 1, 0). Here k is in the reciprocal axes of the conventional cell."], "on_the_method": {"known_error": "On compounds with a large volume per atom in our tests, it missed measured formation enthalpies by 0.06 eV per atom and volumes by 1.7% on average. Its competing phases and elements may have used any of our builds. Put on one zero, their energies agreed within 0.13 meV per atom in nine of ten, but about one magnetic run in fifty ended in another state."}}, "run_times": {"relaxation_and_ground_state": ["Our DFT code, r²SCAN+rVV10 single point, 2 runs (10 atoms, 24 k-points): 5 s and 34 s (spin-polarised) on 4 vCPUs (Intel Xeon).", "Our DFT code, r²SCAN+rVV10 relaxation, 2 runs (10 atoms): 15 s (24 k-points, 6 steps) and 15 s (120 k-points, 2 steps) on 4 vCPUs.", "Our DFT code, r²SCAN+rVV10 single point with band energies, 2 runs (10 atoms, 24 k-points): 14 s (bands at 8 k-points) and 16 s (bands at 49 k-points) on 4 vCPUs (Intel Xeon 6975P-C).", "Our DFT code, r²SCAN+rVV10+SOC single point with band energies (10 atoms, 24 k-points, bands at 10 k-points): 33 s on 4 vCPUs (Intel Xeon 6975P-C).", "Our DFT code, r²SCAN+rVV10+SOC single point with band energies (10 atoms, 24 k-points, with a search for the band edges over many further k-points): 16 s on 16 vCPUs (AMD EPYC).", "Together these used 13 vCPU-minutes."]}}